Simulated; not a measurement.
{"formula": "EuVO4", "space_group": "I4_1/a", "property": "dielectric response", "method": {"name": "r²SCAN finite displacements for the vibrations and the Born charges, by forces and Berry phases, and HSE06 perturbation theory for the electronic permittivity, at 0 K, in its magnetic order", "program": "dft", "known_error": "In our tests of this method on magnetic insulators in which HSE06 gave a value, most of them with a U, the electronic permittivity was typically 5% from the measured one (12 crystals, whose mean errors reached 10%), and the static one typically 7% (15, many measured at room temperature, whose mean errors reached 21%)."}, "notes": ["Perturbation theory here doesn't take r²SCAN with spin, so the electronic permittivity is HSE06's, on the same structure. In our tests HSE06's electronic permittivity was 5% below the measured one in MnO, but 20 and 51% above it in two compounds of Eu.", "The indices and the reflectance, at normal incidence, hold well below the gap and above the vibrations, and the polarisability is by Clausius and Mossotti's relation. A single permittivity is a mean over directions, and the single index and the reflectance follow from the mean electronic permittivity. The principal indices are listed lowest first, and the birefringence is their spread.", "Tensors have x along a and y in the plane of a and b, and a Born tensor is that of the atom at its site's listed position, with a row for each direction of the field.", "The listed frequencies are harmonic, at Γ and transverse, with each degenerate set given once. Stability away from Γ wasn't calculated.", "The remaining notes are on the crystal's structure and ground state.", "A real form can lie above another if it is made at high pressure or temperature. DFT can also misrank two forms, as r²SCAN puts rutile above anatase, and hcp Co above bcc.", "r²SCAN puts Eu's filled 4f levels too high, which narrows the gap of a compound of divalent Eu or closes it, and its volume can be 5% too small. It also binds trivalent Eu too weakly, by about 0.6 eV for each Eu atom beyond its usual error, in our test against measurement.", "Beside the open 4f shell of trivalent Ce, Eu or Yb, the gap in r²SCAN usually opens at the 4f levels, and was 4 to 8 times too narrow in our tests on five oxides.", "r²SCAN can choose the wrong magnetic order, or give one to a crystal that really has none."], "caution": "Some of these results are doubtful; see the notes after them.", "values": {"static_permittivity": 18.4, "electronic_permittivity": 4.5, "ionic_permittivity": 13.9, "refractive_index": 2.12, "principal_refractive_indices": [2.074, 2.144, 2.144], "birefringence": 0.07, "reflectance_below_the_gap": 0.129, "electronic_polarisability_Å3_per_formula_unit": 9.5, "static_permittivity_tensor": [[20.7, 0, 0], [0, 20.7, 0], [0, 0, 13.9]], "electronic_permittivity_tensor": [[4.6, 0, 0], [0, 4.6, 0], [0, 0, 4.3]], "born_charges_e": [{"site": "Eu", "mean": 4.78, "tensor": [[4.85, -0.11, 0], [0.11, 4.85, 0], [0, 0, 4.63]]}, {"site": "V", "mean": 5.1, "tensor": [[5.48, 0.31, 0], [-0.31, 5.48, 0], [0, 0, 4.35]]}, {"site": "O", "mean": -2.47, "tensor": [[-2.0, 1.13, -0.55], [1.23, -3.17, 1.29], [-0.38, 1.2, -2.24]]}], "infrared_active_frequencies_cm-1": [151, 170, 211, 278, 356, 459, 714, 716], "permittivity_that_each_adds": [6.11, 1.93, 2.09, 0.43, 0.38, 0.13, 2.14, 0.71], "other_optical_frequencies_cm-1": [115, 141, 171, 189, 236, 293, 300, 345, 361, 405, 421, 464, 735, 795, 828, 837], "highest_polar_longitudinal_frequency_cm-1": 953}, "measured": ["Measured on EuVO4 (I41/amd): highest zone-centre phonon 878 cm⁻¹ (at 77 K, by Raman scattering, on a single crystal).", "Measured on EuVO4 (I41/amd): highest zone-centre phonon 877.8 cm⁻¹ (77 K, Raman scattering).", "Measured on EuVO4 (I41/amd): static permittivity 11.6 (polycrystal, microwave dielectric measurement)."], "structure": {"origin_choice": 2, "cell": {"a": 5.094, "c": 11.4}, "sites": [["Eu", "4a", 0, 0.25, 0.125], ["V", "4b", 0, 0.25, 0.625], ["O", "16f", 0.1404, 0.0007, 0.7054]], "relaxed_in": "r²SCAN", "starting_structure": "a calculated one from the Materials Project"}, "ground_state": {"method": "r²SCAN", "program": "dft", "energy_above_hull_meV_per_atom": 12, "magnetic_order": "ferromagnetic", "kind_of_order_is_decided_in_this_method": false}, "notes_on_the_results": {"notes": ["Of the 13.9 that the ions add to the mean permittivity, 6.11 comes from the vibration at 151 cm⁻¹ (kinetic energy 70% O and 25% Eu), 2.14 from that at 714 cm⁻¹ (61% O and 39% V) and 2.09 from that at 211 cm⁻¹ (61% O, 21% V and 17% Eu). The polar vibrations' mean frequency, weighted by what each adds and taken over inverse squares, is 188 cm⁻¹.", "The lowest optical vibration's kinetic energy is 95% Eu, and the highest one's 100% O.", "Where the gap without exact exchange is narrow or closed, as it is here, HSE06's electronic permittivity can be far off.", "The structure's symmetry forbids piezoelectricity.", "For comparison, the crystal was relaxed again and calculated wholly in PBEsol, with a U of 8.8 eV on Eu and 2.4 eV on V. Its volume there is 1.3% smaller. Its gap on the k-mesh is then 2.54 eV. That gives a mean electronic permittivity of 5.12 and a static one of 16.8, with the lowest vibration at 114 cm⁻¹. That relaxation, and any run in PBEsol with phonons or Berry phases, count in this record's times, but not in its values.", "The remaining notes are on the crystal's structure and ground state.", "The crystal lies 12 meV per atom above another structure of this formula, one from the Materials Project in space group I4_1/amd.", "Its Eu has a moment of about 6 μB, which marks it as trivalent, or nearly so. The real trivalent ion has no moment in its ground state, since its orbital moment, which is left out here, cancels its spin. r²SCAN also puts its one empty majority-spin 4f level at or just above the Fermi level, which closes any real gap or makes it far too narrow.", "The magnetic order is undecided, since the lowest states are too close to rank with confidence.", "The gap depends on the order: in r²SCAN and on the same k-points, another state, with opposed spins and no net moment, has a gap that is 0.08 eV wider."]}, "run_times": {"this_property": ["r²SCAN finite-difference Γ-point phonons with their ground state (12 atoms, 256 k-points, spin-polarised): 8.9 min on 16 vCPUs (Intel Xeon).", "r²SCAN single point with Berry-phase polarisation, 11 runs (12 atoms, 8×8×8 k-mesh, spin-polarised): 18 s to 2.8 min each on 16 vCPUs (Intel Xeon), summing to 17 min.", "HSE06 single point (12 atoms, 75 k-points, spin-polarised): 83 s on 16 vCPUs (Intel Xeon).", "HSE06 DFPT permittivity and Born charges with their ground state (12 atoms, 75 k-points, further k-points of its own for the field's response, spin-polarised): 5.4 min on 32 vCPUs (Intel Xeon).", "PBEsol+U single point, 5 runs (12 atoms, spin-polarised): from 8 s (75 k-points) to 24 s (256 k-points) on 4 vCPUs (AMD EPYC), summing to 59 s.", "PBEsol+U search for the lowest filling of the orbitals, 2 runs (12 atoms, 16 k-points, spin-polarised, light settings): 5 to 38 s each on 4 vCPUs (AMD EPYC).", "PBEsol+U relaxation (12 atoms, 75 k-points, spin-polarised, 5 steps): 15 s on 4 vCPUs (AMD EPYC).", "PBEsol+U single point with band energies (12 atoms, 256 k-points, bands at 81 k-points, spin-polarised): 9 s on 16 vCPUs (AMD EPYC).", "PBEsol+U single point with band energies (12 atoms, 256 k-points, bands at 13 k-points, spin-polarised): 22 s on 4 vCPUs (AMD EPYC).", "PBEsol+U DFPT Γ-point phonons, permittivity and Born charges with their ground state (12 atoms, 128 k-points, 128-point k-mesh for the field's response in a reduced basis, 672-point k-mesh for the sum of the electric susceptibility, spin-polarised): 7.0 min on 16 vCPUs (Intel Xeon).", "Together these used 12 vCPU-hours."]}}